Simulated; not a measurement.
{"formula": "Li7PuO6", "space_group": "R3", "property": "relaxed structure and formation energy", "method": {"name": "r²SCAN+U (U = 1 eV on Pu)", "program": "dft", "known_error": "On 18 oxides and halides of Np and Pu in our tests, each left out of the fit of its elements' energies, it missed measured formation enthalpies by 0.04 eV per atom on average, but, partly against estimated enthalpies, it put some halides 0.05 to 0.27 too low."}, "notes": ["A learned potential took the relaxation's first steps, and DFT finished it. No distortion of lower symmetry was looked for, except any that an order of spins or orbitals brings, so the crystal may be unstable against one.", "The values with spin–orbit coupling rest on a further run, with no atom moved and the spins started along c. All the others leave it out.", "The hull is built from a list of measured and predicted phases of these elements, in the same method. Most of those were relaxed by a learned potential and then loosely by DFT, which in a few left the potential's cell as it was.", "The energies of the metals with a U, and of O₂, F₂ and Cl₂, each have a shift that is fitted to measured formation enthalpies.", "The density takes Pu's mass number as 244.", "A label such as Li1 counts that element's sites, in the structure's order.", "The formation energy is relative to bcc Li, Pu's fitted energy and O₂'s fitted energy.", "Our list of phases has no other structure of this formula, so none was compared.", "The moments on plutonium are the spins alone, without the orbital moment, which opposes the spin and is usually as large or larger. The real moments on plutonium, and their order, may be quite different, or they may vanish.", "Plutonium has no stable isotope, so this crystal is radioactive.", "The formation energy isn't corrected for spin–orbit coupling.", "In our tests on NpO₂ and PuO₂, the gap in r²SCAN+U was 0.9 to 1.4 eV too narrow (against the measured gaps in McCleskey et al., J. Appl. Phys. 113, 013515, 2013).", "r²SCAN+U can choose the wrong magnetic order, or give one to a crystal that really has none."], "caution": "Some of these results are doubtful; see the notes after them.", "values": {"formation_energy_eV_per_atom": -2.328, "energy_above_hull_meV_per_atom": 27, "band_gap_eV": 1.99, "gap_is_direct": false, "least_direct_gap_eV": 2.01, "density_g_per_cm3": 4.6, "volume_Å3_per_atom": 10.03, "magnetic_order": "ferromagnetic", "kind_of_order_is_decided_in_this_method": false, "net_moment_μB_per_formula_unit": 3.0, "band_gap_with_spin_orbit_eV": 1.96, "dimensions_of_bonding": 3, "is_polar": true, "nearest_neighbours_Å": {"Li–O": 1.86, "Pu–O": 2.13}, "neighbours": {"Li1": "6 O (3 at 2.07 and 3 at 2.54 Å) and 3 Li at 2.52 Å [LiO₆ octahedron, uneven bonds, angles 82 to 98°]", "Li2": "4 O at 1.86 to 2.06 Å [LiO₄ tetrahedron, uneven bonds, angles 91 to 127°]", "Li3": "4 O at 1.94 to 2.02 Å [LiO₄, with angles of 97 to 135°]", "Pu": "6 O (3 at 2.13 and 3 at 2.18 Å) [PuO₆ octahedron, angles 85 to 98°]", "O1": "5 Li (4 at 1.86 to 2.06 and 1 at 2.54 Å) and 1 Pu at 2.13 Å", "O2": "5 Li at 1.94 to 2.07 Å and 1 Pu at 2.18 Å"}, "shortest_distances_of_other_pairs_Å": {"Li–Li": 2.37, "Li–Pu": 2.8}, "lowest_mixture_of_other_formulas": [{"formula": "Li3PuO4", "space_group": "I4/mmm", "share_of_atoms": 0.571, "formation_energy_eV_per_atom": -2.599, "structure_is_by_analogy": true}, {"formula": "Li2O", "space_group": "Fm-3m", "share_of_atoms": 0.429, "formation_energy_eV_per_atom": -2.031, "structure_is_from": "the Materials Project"}], "energy_above_that_mixture_meV_per_atom": 27}, "structure": {"cell": {"a": 5.619, "c": 15.397}, "sites": [["Li", "3a", 0, 0, 0], ["Li", "9b", 0.0037, 0.6169, 0.4717], ["Li", "9b", 0.0129, 0.2869, 0.5665], ["Pu", "3a", 0, 0, 0.3538], ["O", "9b", 0.0425, 0.3647, 0.1063], ["O", "9b", 0.0451, 0.7033, 0.9348]], "relaxed_in": "r²SCAN+U (U = 1 eV on Pu)", "before_relaxation": {"source": "a calculated one from the Open Quantum Materials Database", "space_group": "R3", "cell": {"a": 5.614, "c": 15.372}, "sites": [["Li", "3a", 0, 0, 0], ["Li", "9b", 0.0078, 0.6221, 0.4665], ["Li", "9b", 0.0123, 0.2868, 0.5618], ["Pu", "3a", 0, 0, 0.3481], ["O", "9b", 0.0395, 0.3608, 0.1007], ["O", "9b", 0.0411, 0.701, 0.9296]]}}, "notes_on_the_results": {"notes": ["The lowest orders that were compared lie within 1 meV per magnetic atom of each other, so in this method the crystal would order only below about 10 K, if at all, unless other pairs of spins couple more strongly.", "Through its 6 O, Li1 shares edges with 6 Li and 3 Pu, and corners with 12 Li (Li–O–Li 117 to 155°). Through their 4 O, Li2 and Li3 each share edges with 4 Li and 1 Pu, and corners with 8 Li (Li–O–Li 88 to 155°) and 2 Pu. Through its 6 O, Pu shares edges with 9 Li, and corners with 12 Li.", "The relaxed crystal is itself among the listed phases, one from OQMD.", "The magnetic order is undecided, since the lowest states are too close to rank with confidence.", "Occupations of the f shells' natural orbitals, out of 1 for each spin, with U = 1 eV on Pu: Pu, majority 0.99 × 3, 0.31 × 2, 0.30, 0.01 and minority 0.21 × 2, 0.19, 0.08 × 2, 0.06, 0.01. These 5f orbitals are found without spin–orbit coupling, which would mix them, so the real states are combinations of them.", "The electrons with a U may settle in several states, and this is the lowest that a search found in this cell.", "The band gap is indirect, from Γ to the zone-boundary point k = (0.5, 0, 0.5). Both edges of the gap belong to the majority spin. The least direct gap within one spin lies at a point near k = (0.19, −0.05, 0.29). Here k is in the reciprocal axes of the conventional cell."]}, "run_times": {"relaxation_and_ground_state": ["The learned potential PET-OMat, first guess at the structure, which DFT may not use (14 atoms): 7 s on 4 vCPUs (Intel Xeon).", "r²SCAN+U single point, 9 runs: from 17 s (14 atoms, 50 k-points, light settings) to 3.8 min (14 atoms, 4×4×4 k-mesh, spin-polarised) on 4 vCPUs (Intel Xeon), summing to 9.4 min.", "r²SCAN+U single point, 6 runs (spin-polarised): from 8 s (28 atoms, 32 k-points, light settings) to 1.8 min (28 atoms, 200 k-points) on 16 vCPUs, summing to 3.6 min.", "r²SCAN+U search for the lowest filling of the orbitals, 2 runs (14 atoms, 25 k-points, spin-polarised, light settings): 23 s to 2.7 min each on 4 vCPUs (Intel Xeon).", "r²SCAN+U relaxation (14 atoms, 4×4×4 k-mesh, spin-polarised, 7 steps): 41 s on 16 vCPUs (Intel Xeon).", "r²SCAN+U single point with band energies, 3 runs (14 atoms, 400 k-points, spin-polarised): from 18 s (bands at 7 k-points) to 57 s (bands at 90 k-points) on 16 vCPUs, summing to 1.7 min.", "r²SCAN+U single point with band energies (14 atoms, 50 k-points, bands at 19 k-points, spin-polarised): 44 s on 4 vCPUs (Intel Xeon).", "r²SCAN+U+SOC single point with band energies (14 atoms, 50 k-points, bands at 19 k-points): 61 s on 16 vCPUs (Intel Xeon).", "Together these used 2.8 vCPU-hours."]}}